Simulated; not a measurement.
{"formula": "C28H24N6", "space_group": "P-1", "property": "orbital make-up of the electronic states", "method": {"name": "r²SCAN+rVV10, with Löwdin's projections of the states", "program": "our DFT code", "known_error": "In our tests on 61 crystals, our DFT code and VASP agreed within 0.05 eV on a centre and 1 point on a share nine times in ten, but another choice of orbitals often changes a share by 10 to 60% of itself, and typically moves a centre by 0.1 eV, or by 0.3 for an early metal's d and 0.7 for a metal's p."}, "notes": ["Our DFT code projects the states on free atoms' orbitals, made orthogonal by Löwdin's method, and our own script averages over energy, so counts and shares are approximate.", "A shell's centre is the mean energy of the middle 80% of its filled states, over all its element's atoms, and its marks are the means around their 10% and 90% points. Its count includes its share of the bonds, so a formally empty shell has one too.", "Energies are from the valence-band top, and states are counted down to −12 eV. A shell may have gaps between its marks, so its centre is a mean and needn't be a level. Weight in a distant band can pull a mark far out, and the centre too.", "The shares of the highest filled and the lowest empty state are means over any states that are degenerate with them. Those within 0.3 eV can differ, since a flatter band nearby can outweigh that state.", "The rest of the states lies in shells that aren't named, such as most elements' outer s, or in no orbital, as between the atoms.", "The remaining notes are on the crystal's structure and ground state.", "In a crystal of molecules, the gap in r²SCAN+rVV10 was typically 35 to 45% narrower than by G₀W₀ in our tests."], "caution": "Some of these results are doubtful; see the notes after them.", "values": {"filled_shells": {"C 2p": {"electrons_per_atom": 2.8, "centre_eV": -4.97, "lower_mark_eV": -9.6, "upper_mark_eV": -1.1}, "H 1s": {"electrons_per_atom": 0.7, "centre_eV": -5.66, "lower_mark_eV": -10.0, "upper_mark_eV": -2.9}, "N 2p": {"electrons_per_atom": 3.5, "centre_eV": -4.18, "lower_mark_eV": -9.8, "upper_mark_eV": -0.7}}, "shares_within_0.3_eV_of_the_valence_band_top_percent": {"C 2p": 77, "N 2p": 20, "H 1s": 1, "the rest": 1}, "shares_within_0.3_eV_of_the_conduction_band_bottom_percent": {"C 2p": 76, "N 2p": 18, "H 1s": 1, "the rest": 5}, "shares_of_the_highest_filled_state_percent": {"C 2p": 79, "N 2p": 19, "H 1s": 1, "the rest": 1}, "shares_of_the_lowest_empty_state_percent": {"C 2p": 76, "N 2p": 17, "the rest": 6}}, "structure": {"cell": {"a": 6.632, "b": 9.229, "c": 9.694, "alpha": 70.27, "beta": 70.25, "gamma": 89.17}, "sites": [["C", "2i", 0.005, 0.2413, 0.0649], ["C", "2i", 0.0434, 0.1533, 0.3156], ["C", "2i", 0.035, 0.7411, 0.7913], ["C", "2i", 0.1253, 0.1249, 0.0324], ["C", "2i", 0.1357, 0.6114, 0.7519], ["C", "2i", 0.1701, 0.3007, 0.6164], ["C", "2i", 0.1976, 0.0276, 0.146], ["C", "2i", 0.186, 0.4196, 0.6718], ["C", "2i", 0.3377, 0.2087, 0.6004], ["C", "2i", 0.3657, 0.4421, 0.7121], ["C", "2i", 0.4626, 0.6465, 0.3084], ["C", "2i", 0.465, 0.5807, 0.9743], ["C", "2i", 0.4805, 0.7641, 0.3644], ["C", "2i", 0.4811, 0.6429, 0.8032], ["H", "2i", -0.011, 0.8388, 0.5699], ["H", "2i", 0.0482, 0.6788, 0.0234], ["H", "2i", 0.0326, 0.2842, 0.5848], ["H", "2i", 0.1656, 0.1121, 0.9195], ["H", "2i", 0.2933, 0.9355, 0.1243], ["H", "2i", 0.3009, 0.5798, 0.052], ["H", "2i", 0.33, 0.1148, 0.5579], ["H", "2i", 0.3202, 0.6234, 0.2846], ["H", "2i", 0.3523, 0.8379, 0.3803], ["H", "2i", 0.358, 0.3668, 0.2722], ["H", "2i", 0.4325, 0.3371, 0.0121], ["H", "2i", 0.4571, 0.7654, 0.7682], ["N", "2i", 0.0462, 0.5276, 0.6965], ["N", "2i", 0.1563, 0.0401, 0.2861], ["N", "2i", 0.3275, 0.5639, 0.7665]], "relaxed_in": "r²SCAN+rVV10", "starting_structure": "a measured one from the Crystallography Open Database"}, "ground_state": {"method": "r²SCAN+rVV10", "program": "our DFT code", "energy_above_hull_meV_per_atom": 180, "magnetic_order": "none"}, "notes_on_the_results": {"notes": ["What a shell has below the lowest energy that is counted, as in the 2s bands of N, O and F, is left out, so its count can be short. That limit may run through a band here, so the marks and centres of H 1s may depend on it.", "The remaining notes are on the crystal's structure and ground state.", "Its volume ends 6% smaller than in the measured structure from which it began. The calculation leaves out thermal and zero-point expansion."]}, "run_times": {"this_property": ["Our DFT code, r²SCAN+rVV10 single point with density of states (58 atoms, 36 k-points, 441-point k-mesh for the density of states): 1.9 min on 16 vCPUs (AMD EPYC)."]}}